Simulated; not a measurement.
{"film": "amorphous Ga–Zn oxide (Ga:Zn = 2:1)", "defect": "one H in an oxygen vacancy", "method": "Plane-wave PAW DFT in VASP 6.6.1, with the potentials In_d, Ga_d_GW, Zn, O and H, at 450 eV, in a periodic amorphous cell of about 72 metal atoms, made self-consistent at the one k-point (¼, ¼, ¼). Each run begins with a rough one in PBEsol, which in a charged cell gives a BRMIX warning, as it starts from neutral atoms. Every run is a single point at a structure that r²SCAN relaxed in our DFT code, in a cell that a learned potential had quenched. A defect's structure is a minimum from a search about one site. It needn't be the lowest there, nor its charge the stable one. The cell has one defect for about 100 O, and a uniform background cancels any charge. Its O are matched to the perfect film's by the least movement, which also names any vacant site, and a distance from the defect is from the nearest of that site and its H. r²SCAN and LAK are meta-GGAs, and HSE06 is a screened hybrid. A shift is a core electron's binding energy, as XPS sees it, less its element's mean in the perfect cell. An initial-state shift has no hole, and is that of the depth of r²SCAN's 1s level, for the metals too. A shift with the hole comes from the cost in total energy of taking an electron from one atom's O 1s, In 3d, Ga 2p or Zn 2p shell and out of the cell, while the valence electrons relax, without spin, and the atoms and the other core electrons are held. That cost less the 1s level's depth is set against its mean over eight O, or two atoms of that metal, drawn at random from the perfect cell, and the difference is added to the initial-state shift. A defect's cell is aligned with the perfect one on the levels of the half of the atoms that lie furthest from the defect. The atoms described are any hydroxyl's O, the nearest metal to any H on metal and, where electrons are trapped, the nearby metal or pair of metals whose spheres gain most s electrons in r²SCAN. Beside an H, those must also match the metals that hold the electrons in our DFT code. If that leaves no O or no metal, the most changed one is added, which is that within 4 Å whose 1s level the defect moves most, up or down. In, Ga and Zn count as bonded to O within 2.65, 2.35 and 2.5 Å, and to H within 2.45, 2.2 and 2.25, and H to O within 1.3.", "film's_making": "The film is modelled by 8 cubic, periodic and stoichiometric cells of 168 atoms, with no surface and no hydrogen of their own. A learned potential cooled each from a melt, at 10 K/ps from 1,900 to 700 K, at no pressure. r²SCAN relaxed the cells to zero pressure, though a cube keeps a shear stress of about 1 GPa, and aged them: it put a vacancy (neutral, and +2) or a proton at each O, or a hydride beside each metal atom, relaxed, undid that and relaxed again, and kept any form that was over 0.04 eV lower with no O–O or metal–metal bond. A wider search can still find lower ones. A sputtered or ALD film isn't made so, and its structure may differ.", "known_errors": "An initial-state shift can have the wrong sign beside a defect: in our first 450 or so defects, r²SCAN's hole added 0.4 to 1.0 eV at a hydroxyl, and took 0.3 to 1.0 eV from a metal with trapped electrons, 0.2 ± 0.1 from a hydride's metal and 0.1 ± 0.2 from an O beside a vacancy. Beside a charged defect that was alone, with no free carriers, the shifts would be roughly 0.2 eV higher for each positive charge and lower for each negative one, which can be 100% of them, and that isn't added. The few drawn atoms leave the zero of the shifts with a hole unsure by about 0.04 eV, or 8% of a shift of 0.5 eV. In five defects' cells, a cutoff of 600 eV or four k-points moved r²SCAN's shifts by at most 0.01 eV, or 2% of their mean size. Between gases, such shifts were within about 5% of those of PySCF with all electrons, though each metal had only two or three gases. No larger cell was tried, and no second code has repeated a film.", "lab_check": "Against hydroxyls' measured O 1s shifts in eight crystalline hydroxides and oxyhydroxides, r²SCAN's were 14% (0.16 eV) off on average, mostly too small, which passes our bar of 25%. LAK's and HSE06's were 12% off. In amorphous InGaZnO₄, ZnGa₂O₄ and ZnAl₂O₄, seven separations of O 1s from a metal's line, less the same in that metal's own oxide, were 92% (0.23 eV) off in r²SCAN, which misses that bar, though the sources themselves scatter by 0.1 to 0.3 eV. The shifts of metal–metal bonds in GaSe and InSe had the right sign and were 33% too small, but are too few for a test. No shift at a vacancy or a hydride was checked.", "series": "XPS shifts: single H atoms in oxygen vacancies in amorphous Ga–Zn oxide (Ga:Zn = 2:1)", "cell": {"name": "cell 6, site 108", "atoms_with_no_defect": "Ga48 Zn24 O96", "side_Å": 12.84, "film's_density_g/cm³": 5.08}, "charge": "+1", "hydrogen_is": "H on metal", "metals_about_the_vacant_site_in_the_perfect_film": "Ga2Zn", "atoms_within_4_Å_of_the_defect_or_described_below,_by_their_numbers_in_this_cell,_xyz_in_Å": "the vacant site: -0.48 0.05 0.06; H 167: 0.00 0.00 0.00; Ga 9: 1.06 1.25 0.13; Zn 56: -0.35 -0.85 -1.60; Ga 13: -2.92 -0.22 0.22; O 166: -2.21 -1.22 -1.18; O 105: 0.17 2.28 -1.23; O 146: -2.22 -0.66 1.93; O 138: 2.66 0.41 -0.31; O 118: -2.73 1.66 -0.04; O 124: 1.24 -1.93 -1.64; O 151: 1.13 2.40 1.51; Ga 43: -1.41 2.97 -0.49; O 155: 0.55 -2.53 1.88; Ga 34: -0.84 -1.71 2.76; Ga 12: 2.84 -1.04 -1.49; O 90: -0.93 -0.56 -3.54; Zn 58: -2.24 -3.31 -0.98", "atoms": [{"line": "O 1s of atom 166", "is": "the most changed O within 4 Å", "neighbours_(and_how_many_O_each_metal_has)": "Ga at 1.86 Å (4 O), Zn at 1.95 Å (3 O), Zn at 2.10 Å (4 O), Zn at 2.13 Å (4 O)", "from_the_defect_Å": 2.48, "in_the_perfect_film": "Ga at 1.90 Å (5 O), Zn at 1.99 Å (4 O), Zn at 2.01 Å (4 O), Zn at 2.03 Å (4 O)", "moved_from_there_Å": 0.19, "initial-state_shift_in_r²SCAN_eV": 0.79, "of_which_the_change_from_the_perfect_film_eV": 0.64, "shift_with_the_hole_eV": {"r²SCAN": 0.55, "LAK": 0.54, "HSE06": 0.56}}, {"line": "Ga 2p of atom 9", "is": "the nearest metal to an H on metal", "neighbours": "O at 1.80, 1.86 and 1.92 Å; H at 1.65 Å; nearest metal Zn at 3.06 Å", "from_the_defect_Å": 1.65, "in_the_perfect_film": "O at 1.82, 1.83, 1.90 and 1.93 Å; nearest metal Ga at 3.01 Å", "moved_from_there_Å": 0.16, "initial-state_shift_in_r²SCAN_eV": 0.59, "of_which_the_change_from_the_perfect_film_eV": 0.57, "shift_with_the_hole_eV": {"r²SCAN": 0.4, "LAK": 0.4, "HSE06": 0.43}}], "other_atoms_within_4_Å": {"columns": "the atom (and its neighbours), its distance from the defect in Å, its initial-state shift in r²SCAN, and the change in that from the perfect film, in eV", "rows": ["Zn 56 (3 O and 1 H, was 4 O) 1.84 1.27 0.97", "Ga 13 (4 O, was 5 O) 2.47 0.65 0.39", "O 105 (Ga3) 2.59 0.78 0.36", "O 146 (Ga3) 2.65 0.85 0.39", "O 138 (Ga3) 2.71 0.67 0.04", "O 118 (Ga3) 2.77 0.86 0.31", "O 124 (Ga2Zn) 2.82 0.27 0.17", "O 151 (GaZn2) 3.06 -0.16 0.18", "Ga 43 (4 O) 3.12 0.42 0.22", "O 155 (Ga2Zn) 3.20 0.30 0.05", "Ga 34 (4 O) 3.24 0.03 0.12", "Ga 12 (4 O) 3.37 0.06 0.02", "O 90 (Ga2Zn2) 3.68 0.54 0.21", "Zn 58 (4 O) 3.93 0.36 0.22"]}, "initial-state_shifts_in_r²SCAN_of_the_cell's_95_O": {"mean_change_from_the_perfect_film_of_the_9_within_4_Å_eV": 0.26, "greatest_eV": {"here": 0.86, "at_the_same_sites_in_the_perfect_film": 0.83}, "number_over_+0.8_eV": {"here": 3, "at_the_same_sites_in_the_perfect_film": 2}}, "rough_addition_to_the_shifts_beside_the_defect_if_it_were_alone,_with_no_background_or_free_carriers,_as_a_point_charge_in_the_film's_calculated_static_permittivity_eV": 0.25, "mean_seconds_for_one_hole_on_16_vCPUs,_with_the_last_two_starting_from_r²SCAN's_orbitals": {"the start in PBEsol": 286, "r²SCAN": 335, "LAK": 338, "HSE06": 2842}, "run_times": ["r²SCAN ground state, with core levels and field gradients, in VASP, 2 runs (168 atoms): 367 to 411 s each on 16 vCPUs (AMD EPYC, Intel Xeon).", "single points with a core hole in r²SCAN, then LAK, then HSE06, in VASP, 2 runs (168 atoms): 3,291 to 4,313 s each on 16 vCPUs (AMD EPYC, Intel Xeon).", "LAK ground state, with core levels and field gradients, in VASP (168 atoms): 432 s on 16 vCPUs (AMD EPYC).", "HSE06 ground state, with core levels and field gradients, in VASP (168 atoms): 3,454 s on 16 vCPUs (Intel Xeon)."]}